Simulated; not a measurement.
{"material": "amorphous Ge₅₀In₂₀Te₃₀", "nominal_atomic_percent": {"Ge": 50.0, "In": 20.0, "Te": 30.0}, "how_its_cells_were_made": "A learned potential (a NEP) cooled 6 melts of about 100 atoms (starting temperature 1200 K) at 0.7 K/ps, under 0.3 GPa, and another, PET-MAD, annealed them. VASP, in r²SCAN+rVV10 without spin, then relaxed each glass's atoms and volume at 0 K. The melts were cooled under a load, which was chosen to bring six trial glasses near their measured densities. So fast a quench leaves more disorder than a real glass has, and the composition may really crystallise or unmix.", "cells": 6, "density": {"method": "The volume that VASP's r²SCAN+rVV10 gave after the learned potential's quench.", "known_error": "It was about 4% under the measured density in 32 chalcogenide glasses and films.", "g_per_cm3": 5.75}, "thermal_conductivity": {"method": "Calculated by the harmonic theory of Allen and Feldman, in r²SCAN+rVV10 without spin, by our plane-wave PAW DFT code. That relaxed each cell's atoms again at its volume, to 0.003 eV/Å, and found its force constants by perturbation theory, at 300 eV and Γ. They were interpolated to 4×4×4 wavevectors. The long-ranged forces of the Born charges are left out in every cell, and the levels there are smeared by 0.05 eV. A mode's diffusivity sums its couplings to the others by the heat flux, and we gave that sum's delta function a Gaussian's standard deviation of 0.35 to 0.37 meV, which is four spacings of the lower half of the modes. The modes have Bose–Einstein statistics, and the structure is frozen at every temperature. Anharmonicity, the long free paths of sound waves, any electrons' heat and a film's interfaces are left out.", "known_error": "It usually reads low, and it failed its check on changes. For about 35 chalcogenide glasses and films at room temperature, it gave a median of about 0.75 of the measured value, and 0.6 to 1.15 for eight in ten. Most bulk selenides read about 0.7, as did Ge₂Sb₂Te₅, the best-measured film, while one laboratory's films and two Te-rich glasses mostly read high. It followed the changes among bulk Ge–Ga–Se glasses, but among like tellurides it did worse than assuming none. Other temperatures are unchecked, and many such glasses soften or crystallise below 600 K.", "numerical_tests": "In tests on about ten chalcogenide cells, another k-point moved the value at 300 K by up to 4%, and the recommended 500 eV by about 1% at most. Leaving out the Born charges' forces lowered it by 2 to 6%. VASP's force constants, with our own sum, gave 7% more in one cell. Twice the atoms moved GeSe₂'s by −1 ± 3%.", "at_300_k_w_per_m_k": 0.202, "its_standard_error_over_the_cells": 0.001, "by_cell_at_300_k_w_per_m_k": {"1": 0.204, "2": 0.199, "3": 0.199, "4": 0.201, "5": 0.206, "6": 0.203}, "thermal_diffusivity_at_300_k_mm2_per_s": 0.143, "by_temperature_w_per_m_k": {"100 K": 0.182, "150 K": 0.194, "200 K": 0.198, "250 K": 0.201, "300 K": 0.202, "400 K": 0.203, "500 K": 0.204, "600 K": 0.204}, "notes_on_the_results": {"cautions": ["Cell 4: Its response to a field was very uneven, or off by over 10% by the program's estimate, so it was run again without the field."]}}, "minimum_thermal_conductivity": {"method": "Cahill and Pohl's formula, for comparison, with the speeds of sound from Voigt's averages of VASP's r²SCAN+rVV10 elastic constants. For those a learned potential proposed how the ions follow a strain.", "known_error": "It reads high. For about 35 chalcogenides, the value at 300 K was a median 1.3 times the measured one, and 1.1 to 2.1 for eight in ten. Such cells' Young's moduli average about 14% under the measured ones, so the speeds are probably a little low.", "longitudinal_and_transverse_speeds_km_per_s": [3.27, 1.84], "at_300_k_w_per_m_k": 0.4, "at_high_temperature_w_per_m_k": 0.42}, "thermodynamics": {"method": "Our harmonic sums over the same r²SCAN+rVV10 modes of our DFT code, at constant volume.", "known_error": "They weren't checked against measurements. They leave out anharmonicity, expansion, the glass transition and the configurational entropy.", "heat_capacity_j_per_g_k": {"100 K": 0.19, "150 K": 0.221, "200 K": 0.234, "250 K": 0.242, "300 K": 0.246, "400 K": 0.25, "500 K": 0.252, "600 K": 0.253}, "vibrational_entropy_at_300_k_j_per_k_and_mole_of_atoms": 42.9, "zero_point_energy_mev_per_atom": 23.6}, "vibrations": {"method": "Our sums over the same harmonic r²SCAN+rVV10 modes and Allen–Feldman diffusivities of our DFT code, with the cells pooled. A participation ratio is 1 where all atoms share a mode's energy equally.", "known_error": "They weren't checked against measurements. In four cells of various glasses, VASP's wavenumbers agreed within about 5 cm⁻¹ (root mean square). So small a cell describes the lowest band poorly, and overstates a localised mode's participation ratio.", "columns": ["per cent of the modes", "their mean diffusivity in mm²/s", "per cent of the conductivity at 300 K", "their mean participation ratio at Γ"], "by_wavenumber_per_cm": {"0 to 20": [1.1, 0.852, 7.0, 0.16], "20 to 40": [7.9, 0.309, 17.7, 0.34], "40 to 60": [13.8, 0.237, 23.8, 0.44], "60 to 80": [13.0, 0.202, 19.0, 0.49], "80 to 100": [10.4, 0.145, 10.9, 0.41], "100 to 120": [7.3, 0.12, 6.3, 0.31], "120 to 140": [7.0, 0.104, 5.1, 0.29], "140 to 160": [6.4, 0.078, 3.5, 0.27], "160 to 180": [6.5, 0.057, 2.6, 0.24], "180 to 200": [5.8, 0.038, 1.5, 0.2], "200 to 220": [5.2, 0.028, 1.0, 0.15], "220 to 240": [5.0, 0.026, 0.8, 0.15], "240 to 260": [5.1, 0.02, 0.7, 0.13], "260 to 280": [4.0, 0.011, 0.3, 0.09], "280 to 300": [1.3, 0.004, 0.0, 0.05], "300 to 320": [0.1, 0.0, 0.0, 0.03]}}, "run_times": ["r²SCAN+rVV10 relaxation, perturbation theory and Allen–Feldman sums in our DFT code, 6 runs (100 atoms): 832 to 1,133 s each on 16 vCPUs (AMD EPYC).", "r²SCAN+rVV10 relaxation, perturbation theory with a field and Allen–Feldman sums in our DFT code (100 atoms): 958 s on 16 vCPUs (AMD EPYC)."]}